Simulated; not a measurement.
{"formula": "Cu7PSe6", "space_group": "P2_13", "property": "relaxed structure and formation energy", "method": {"name": "r²SCAN", "program": "dft", "known_error": "On compounds other than oxides and halides in our tests, it missed measured formation enthalpies by 0.06 eV per atom and volumes by 1.6% on average. Its competing phases and elements may have used any of our builds. Put on one zero, their energies agreed within 0.13 meV per atom in nine of ten, but about one magnetic run in fifty ended in another state."}, "notes": ["A learned potential took the relaxation's first steps, and DFT finished it. No distortion of lower symmetry was looked for, except any that an order of spins or orbitals brings, so the crystal may be unstable against one.", "The hull is built from a list of measured and predicted phases of these elements, in the same method. Most of those were relaxed by a learned potential and then loosely by DFT, which in a few left the potential's cell as it was.", "In our tests the cohesive energies of 22 transition metals missed by 0.4 eV per atom on average, and a compound carries its elements' errors in proportion.", "A label such as Cu1 counts that element's sites, in the structure's order.", "The formation energy is relative to fcc Cu, black P (measured enthalpies usually start from red P or else from white P, which lies higher) and trigonal Se.", "The relaxed crystal is itself among the listed phases, one from the Materials Project.", "r²SCAN puts Cu's and Ag's filled d levels too high, so such a compound's gap is typically 0.6 to 1.1 eV too narrow, and can close."], "caution": "Some of these results are doubtful; see the notes after them.", "values": {"formation_energy_eV_per_atom": -0.119, "energy_above_hull_meV_per_atom": 79, "cohesive_energy_eV_per_atom": 3.39, "band_gap_eV": 0.34, "gap_is_direct": true, "least_direct_gap_eV": 0.34, "density_g_per_cm3": 6.18, "volume_Å3_per_atom": 18.23, "magnetic_order": "none", "dimensions_of_bonding": 3, "is_polar": false, "nearest_neighbours_Å": {"P–Se": 2.21, "Cu–Se": 2.25}, "neighbours": {"Cu1": "2 Se at 2.25 and 2.31 Å (180° apart) and 3 Cu at 2.89 Å", "Cu2": "4 Se at 2.40 to 2.63 Å and 3 Cu (2 at 2.73 and 1 at 2.89 Å) [CuSe₄, with angles of 86 to 132°]", "Cu3": "4 Se (3 at 2.39 to 2.42 and 1 at 3.04 Å) and 2 Cu at 2.73 Å [CuSe₄, with angles of 87 to 134°]", "P": "4 Se (3 at 2.21 and 1 at 2.24 Å)", "Se1": "7 Cu (1 at 2.31, 3 at 2.40 and 3 at 2.59 Å)", "Se2 and Se4": "1 P at 2.21 to 2.24 Å and 3 Cu at 2.39 to 2.63 Å", "Se3": "7 Cu (1 at 2.25, 3 at 2.40 and 3 at 3.04 Å)"}, "shortest_distances_of_other_pairs_Å": {"Cu–P": 3.41}, "lowest_mixture_of_other_formulas": [{"formula": "CuSe", "space_group": "P-3m1", "share_of_atoms": 0.714, "formation_energy_eV_per_atom": -0.203, "structure_is_from": "our own calculations"}, {"formula": "Cu3Se2", "space_group": "P-42_1m", "share_of_atoms": 0.179, "formation_energy_eV_per_atom": -0.191, "structure_is_from": "the Materials Project"}, {"formula": "CuP2", "space_group": "P2_1/c", "share_of_atoms": 0.107, "formation_energy_eV_per_atom": -0.169, "structure_is_from": "the Materials Project"}], "energy_above_that_mixture_meV_per_atom": 79}, "measured": ["Measured on Cu7PSe6 (Pna21): volume 18.37 Å³/atom (diffraction)."], "structure": {"cell": {"a": 10.069}, "sites": [["Cu", "4a", 0.1, 0.1, 0.1], ["Cu", "12b", 0.0237, 0.3532, 0.3214], ["Cu", "12b", 0.03, 0.774, 0.7493], ["P", "4a", 0.4932, 0.4932, 0.4932], ["Se", "4a", 0.2326, 0.2326, 0.2326], ["Se", "4a", 0.6215, 0.6215, 0.6215], ["Se", "4a", 0.9708, 0.9708, 0.9708], ["Se", "12b", 0.1191, 0.1223, 0.6444]], "relaxed_in": "r²SCAN", "before_relaxation": {"source": "a calculated one from the Open Quantum Materials Database", "space_group": "P2_13", "cell": {"a": 10.105}, "sites": [["Cu", "4a", 0.096, 0.096, 0.096], ["Cu", "12b", 0.0229, 0.3542, 0.3221], ["Cu", "12b", 0.0317, 0.7739, 0.751], ["P", "4a", 0.4937, 0.4937, 0.4937], ["Se", "4a", 0.2296, 0.2296, 0.2296], ["Se", "4a", 0.623, 0.623, 0.623], ["Se", "4a", 0.9657, 0.9657, 0.9657], ["Se", "12b", 0.1203, 0.122, 0.6449]]}}, "notes_on_the_results": {"notes": ["With a gap as narrow as this crystal's, r²SCAN can put the wrong valley lowest, as it does in Ge.", "Through its 2 Se, Cu1 shares corners with 12 Cu (Cu–Se–Cu 77 to 133°). Through its 4 Se, Cu2 shares an edge with 1 Cu, and corners with 14 Cu (Cu–Se–Cu 66 to 143°) and 2 P. Through its 4 Se, Cu3 shares edges with 3 Cu, and corners with 10 Cu (Cu–Se–Cu 66 to 143°) and 2 P. Through its 4 Se, P shares corners with 12 Cu.", "Another structure of this formula, a measured one (COD 2102192) in space group Pna2_1, lies 13 meV per atom below the crystal. That structure has a formation energy of −0.131 eV per atom and 18.4 Å³ per atom, and is listed with 56 atoms in its primitive cell. On its own mesh of k-points, that structure's gap is 0.2 eV in r²SCAN (a full calculation, which looks between those k-points, may find it up to 1 eV narrower, or closed).", "No moments survive from a start with parallel spins.", "The band gap is direct, at Γ."]}, "run_times": {"relaxation_and_ground_state": ["The learned potential PET-MAD, first guess at the structure, which DFT may not use (56 atoms): 12 s on 4 vCPUs (AMD EPYC).", "r²SCAN single point, 5 runs (56 atoms): from 20 s (3×3×3 k-mesh, light settings) to 60 s (3×3×3 k-mesh, spin-polarised, light settings) on 16 vCPUs, summing to 3.6 min.", "r²SCAN relaxation (56 atoms, 3×3×3 k-mesh, 5 steps): 47 s on 16 vCPUs (Intel Xeon).", "r²SCAN single point with band energies, 2 runs (56 atoms, 3×3×3 k-mesh): 25 s (bands at 2 k-points) and 2.2 min (bands at 22 k-points) on 16 vCPUs (Intel Xeon).", "Together these used 1.9 vCPU-hours."]}}